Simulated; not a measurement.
{"formula": "Ti2IrAl3", "space_group": "P6_3/mmc", "property": "Mössbauer parameters", "of": {"nucleus": "193Ir"}, "method": {"name": "r²SCAN", "program": "our DFT code", "known_error": "In our tests its isomer shifts missed 7 measured ones by 0.12 mm/s on average, of a range of 2.5, but none was in an alloy."}, "notes": ["The parameters are for atoms at rest. They are calculated with harder PAW data than usual. Velocities are for the γ ray of 73 keV. The splitting has the sign of eQVzz, for the ground level's tabulated quadrupole moment Q of +751 mb (Stone, IAEA, INDC(NDS)-0833, 2021).", "The hyperfine field rests on the calculated magnetic order, leaves out its orbital and dipolar parts, which can be as large, and isn't given as a value. It has hardly been tested at this nucleus, and may be several times off.", "The isomer shift is against Ir metal, from the density at the nucleus by a straight line that is fitted to the measured shifts of 7 sites. So few sites make the known error itself unsure, and five of them are complex ions, which we calculated in salts of our own choice. We have compared this nucleus's splitting with measurement in only one oxide, where they agreed.", "Spin–orbit coupling is left out, which can move the gradients at and beside Ir. In our tests it moved some heavy elements' by next to nothing, and Bi's in Bi₂Se₃ by over half.", "The gradients are those of the magnetic state, whose order, uneven filling of the orbitals or slight distortion can give a site a gradient or an asymmetry that the structure's symmetry forbids.", "In our repeats, our DFT code's and VASP's largest splittings of this nucleus differed by over a quarter in 8 of 34 crystals.", "The remaining notes are on the crystal's structure and ground state.", "r²SCAN can give a metal moments that are too large, or that the real one lacks, and can choose the wrong order."], "values": {"sites": {"Ir": {"isomer_shift_mm_per_s": 0.65, "contact_hyperfine_field_T": null}}}, "structure": {"cell": {"a": 5.141, "c": 8.12}, "sites": [["Ti", "4f", "1/3", "2/3", 0.0646], ["Ir", "2a", 0, 0, 0], ["Al", "6h", 0.8314, 0.6628, 0.25]], "relaxed_in": "r²SCAN", "starting_structure": "a calculated one, made by putting other elements into a structure from the Materials Project or the Crystallography Open Database and relaxing it with the learned potential PET-OMat"}, "ground_state": {"method": "r²SCAN", "program": "our DFT code", "energy_above_hull_meV_per_atom": 56, "magnetic_order": "ferromagnetic"}, "notes_on_the_results": {"notes": ["At Ir, a coarser mesh of k-points changes the quadrupole splitting by 0.02 mm/s.", "At Ir the calculation gives a contact hyperfine field of −52.0 T, counted as positive along the crystal's net spin moment.", "By Löwdin's projections, Ir's d orbitals hold 8.17 electrons, and dxy + dx²−y² − (dxz + dyz)/2 − dz² is −0.05, with z along the axis of Vzz. These counts move charge from anions to cations, so they compare only between sites with like neighbours, and to about 0.03 electron. A positive imbalance makes Vzz more positive, but uneven p orbitals, which aren't counted, often outweigh it."]}, "run_times": {"this_property": ["Our DFT code, r²SCAN single point with electric field gradients, 2 runs (12 atoms, spin-polarised, 800 eV cutoff): 47 s (600 k-points) and 87 s (1,176 k-points) on 16 vCPUs (AMD EPYC).", "Our DFT code, r²SCAN single point (12 atoms, 600 k-points, spin-polarised): 18 s on 16 vCPUs (AMD EPYC).", "Together these used 41 vCPU-minutes."]}}